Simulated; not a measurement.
{"material": "amorphous SiO₂/largely crystalline HfO₂ with an oxide layer of 50% Lu and 50% Nb", "family": "dipole layers between amorphous silica and largely crystalline hafnia", "design": {"dopant": "Nb", "codopant": "Lu", "share": 50}, "added_cations_1e14_per_cm2": {"Lu": 3.63, "Nb": 3.63}, "method": "Learned potentials made this structure. NEP89 quenched the two films, and PET-MAD relaxed them, and then, with every mass set to 25 u, melted the middle of the stack at 5000 K, held it at 3200 K for 4.5 ps, cooled it to 1400 K in 9 ps and then to 100 K, and relaxed it. r²SCAN at 500 eV (PAW, Γ point, dipole correction) then relaxed it for up to 12 steps, towards 0.12 eV/Å. Atoms tagged 0 stayed where the potentials put them, and those tagged 2 moved as one body. The undoped stacks' and crystalline oxides' values were calculated beforehand in the DFT code, with the same PAW files. A threshold shift is the vacuum step of a blank, which is the same stack with a layer of HfO₂, less this stack's.", "check_against_measurements": "This method missed its check: for six elements, differences between mean shifts were 0.32 V off, where 0.25 was allowed and predicting no change gives 0.44. That supports a large change's direction, and not its size. The other quantities are unchecked. No measured shift was compared for Lu. No measured shift was compared for Nb.", "limits": "There is no silicon channel, gate metal or fixed charge, and the layer was put at the interface by hand. The potentials have no explicit long-range electrostatics. PET-MAD's energies favour large dipoles more than r²SCAN's do, so it probably exaggerates differences between layers. The slab's free faces can set its gap. The melt's height is fixed by an assumed volume for each oxide, which the added thickness mostly repeats.", "note": "This is one small glass. Its step scatters from glass to glass by 0.6 to 1.2 V, depending on the layer, so only the mean of many is a prediction. A state's shares are as the DFT code divides it among the atoms, and another division would give other shares.", "zero_of_the_shifts": "The blank only adds HfO₂ to HfO₂, which should shift nothing, yet its vacuum step lies 0.26 ± 0.05 V from that of the stack with no layer, for an unknown cause. So the zero of these shifts is unsure by about that much, and those from the blank were mostly more negative than the measured ones.", "threshold_shift_of_all_cells_V": {"mean": 0.104, "standard_error": 0.074, "cells": 128, "mean_from_the_stack_with_no_layer": 0.369}, "r2SCAN": {"vacuum_step_hafnia_less_silica_eV": -3.85, "slab_gap_eV": 2.296, "highest_filled_state_shares": {"Si": 0.04, "O": 0.89, "Hf": 0.0, "Nb": 0.0, "Lu": 0.07}, "lowest_empty_state_shares": {"Si": 0.0, "O": 0.39, "Hf": 0.57, "Nb": 0.04, "Lu": 0.0}, "threshold_shift_V": 1.828, "largest_force_left_eV_per_angstrom": 0.105, "dopants": {"Lu": {"effective_coordination_number": 4.59, "oxygen_bond_angstrom": 2.156, "share_of_its_oxygens_on_Si": 0.53, "share_of_its_oxygens_on_Hf": 0.42}, "Nb": {"effective_coordination_number": 4.21, "oxygen_bond_angstrom": 1.874, "share_of_its_oxygens_on_Si": 0.41, "share_of_its_oxygens_on_Hf": 0.41}}, "Si_O_Si_bridges": 40, "oxygens_on_one_Si": 16, "O_O_bonds": 0}, "structure_from_the_learned_potentials": {"cell_angstrom": [10.5, 10.5, 30.0], "elements": "Si O Si O Si O Si Si O O O Si O Si O O O Si O O O O Si O Si O O O O Si O O O O O O Si Si Si Si Si O O O O O Si O O O O O O O O O Si O O O Si Si O O O Si O Si O O Si Si O O Hf Hf O O Hf O Hf O O O O Hf Hf O Hf O Hf O O Hf O O O O O Hf O Hf O O O O Hf O O O O Hf O O Hf O O Hf Hf O O Hf O Hf Hf O Hf O O O Hf O O O Hf O O O O O O Hf Hf O Nb O O O O O Lu O O O O O O Nb Lu Lu Nb O O Nb O O Lu O", "tags": "010100001111110111111101100110010010111010000111100000100001010011010010121221122121122112221112211121211111221211112211122212121221221222121222111111111111111111111111", "positions_angstrom": [[3.743, 9.258, 7.556], [2.218, 2.68, 9.594], [0.996, 9.025, 6.714], [3.636, 1.007, 10.909], [5.669, 6.847, 7.722], [3.729, 0.395, 7.769], [1.188, 6.043, 6.395], [9.689, 3.949, 6.163], [6.401, 1.059, 11.33], [4.611, 8.57, 14.444], [9.934, 3.213, 12.863], [7.701, 1.067, 10.334], [1.354, 7.386, 10.454], [0.801, 2.518, 13.457], [6.398, 7.084, 9.147], [7.817, 6.07, 13.637], [6.58, 2.917, 19.17], [6.872, 5.235, 12.623], [0.083, 4.41, 10.138], [4.256, 3.38, 11.362], [5.306, 5.396, 13.025], [1.165, 1.466, 12.158], [3.985, 4.706, 6.516], [8.058, 1.306, 13.298], [2.37, 0.406, 11.704], [5.349, 4.508, 5.59], [6.988, 3.467, 7.424], [8.567, 2.372, 10.887], [3.005, 10.338, 13.078], [10.188, 5.199, 8.829], [9.614, 4.097, 7.791], [8.669, 10.328, 10.702], [8.946, 6.193, 9.113], [3.477, 3.138, 6.754], [3.136, 5.564, 15.434], [4.702, 2.614, 8.836], [8.092, 5.878, 15.253], [8.518, 9.132, 11.828], [3.685, 2.437, 10.113], [4.295, 1.884, 7.452], [8.462, 2.681, 12.516], [2.595, 9.152, 6.406], [4.532, 5.652, 7.766], [8.241, 4.316, 5.458], [0.747, 9.041, 8.325], [2.064, 3.51, 13.392], [1.807, 6.85, 11.93], [8.32, 7.814, 10.95], [0.696, 6.652, 13.032], [8.18, 1.117, 6.42], [0.695, 7.567, 6.048], [9.844, 1.242, 8.429], [0.072, 10.287, 6.226], [0.232, 5.026, 5.577], [1.592, 9.943, 10.666], [2.716, 5.594, 5.991], [6.854, 4.629, 6.272], [5.634, 1.477, 6.639], [7.288, 1.22, 8.83], [7.254, 3.674, 12.83], [9.772, 1.103, 6.778], [6.725, 0.457, 12.82], [5.046, 8.304, 7.219], [3.22, 8.6, 8.949], [7.151, 5.548, 11.073], [7.71, 6.661, 10.031], [6.85, 6.189, 6.782], [1.715, 8.713, 9.594], [0.929, 5.877, 8.006], [10.278, 2.436, 5.979], [3.177, 8.842, 13.706], [7.044, 1.832, 7.334], [8.957, 1.294, 20.837], [2.964, 3.03, 22.529], [5.237, 1.432, 18.758], [1.715, 6.522, 24.116], [5.818, 4.776, 24.54], [5.554, 0.662, 13.898], [2.734, 10.204, 20.326], [0.569, 4.773, 24.542], [1.716, 3.024, 24.116], [9.432, 3.394, 18.723], [8.213, 3.023, 22.53], [6.582, 6.406, 15.853], [3.987, 3.089, 18.844], [9.627, 8.272, 23.012], [6.965, 3.024, 24.116], [6.938, 4.821, 20.672], [2.778, 2.89, 20.468], [0.571, 8.273, 24.536], [4.378, 8.276, 23.011], [5.492, 10.026, 22.726], [1.095, 6.854, 19.62], [5.428, 4.695, 19.326], [1.641, 4.529, 20.35], [0.57, 1.274, 24.539], [8.212, 6.527, 22.529], [6.732, 8.891, 17.505], [10.332, 9.24, 16.572], [5.457, 8.586, 19.009], [3.012, 4.778, 24.488], [7.878, 6.641, 20.399], [0.241, 6.521, 22.726], [3.142, 0.701, 15.891], [3.814, 8.211, 20.582], [3.989, 10.227, 18.699], [8.163, 9.934, 20.449], [9.374, 8.26, 20.873], [0.243, 3.024, 22.725], [2.962, 10.024, 22.528], [8.991, 9.585, 18.67], [9.628, 4.772, 23.013], [6.453, 0.036, 19.522], [4.189, 4.79, 20.908], [8.246, 3.139, 20.337], [4.191, 1.277, 20.832], [8.262, 1.278, 24.487], [1.714, 10.023, 24.113], [10.474, 8.219, 18.437], [1.623, 1.349, 20.289], [1.511, 9.418, 18.933], [9.628, 1.275, 23.012], [5.82, 1.274, 24.541], [6.964, 6.525, 24.115], [8.446, 9.93, 16.692], [3.012, 8.274, 24.486], [2.801, 6.363, 20.415], [3.012, 1.276, 24.481], [6.787, 8.336, 20.612], [8.259, 4.776, 24.484], [4.378, 4.776, 23.012], [9.422, 4.817, 20.902], [8.263, 8.275, 24.488], [8.212, 10.026, 22.53], [0.028, 5.021, 19.182], [5.492, 3.025, 22.727], [2.963, 6.525, 22.529], [5.821, 8.277, 24.538], [9.194, 6.94, 15.698], [0.239, 10.023, 22.726], [2.048, 8.705, 14.85], [4.38, 1.274, 23.01], [6.966, 10.025, 24.117], [5.491, 6.526, 22.724], [5.877, 8.126, 15.808], [7.26, 9.196, 15.181], [2.719, 5.504, 11.792], [1.019, 4.55, 17.384], [9.172, 6.529, 18.788], [0.453, 2.073, 14.943], [10.5, 8.004, 14.429], [2.973, 7.887, 12.448], [8.431, 4.385, 15.709], [6.139, 6.558, 19.018], [4.347, 8.145, 17.143], [1.459, 7.367, 17.072], [5.589, 1.607, 16.815], [2.434, 5.784, 17.005], [2.518, 9.394, 16.855], [0.215, 2.358, 9.967], [3.706, 4.334, 12.83], [3.625, 5.788, 18.587], [9.667, 9.128, 12.919], [4.599, 1.577, 15.228], [7.074, 9.414, 12.568], [8.527, 1.296, 16.706], [9.71, 2.951, 16.427], [4.359, 3.215, 14.502]]}, "structure_after_r2SCAN": {"cell_angstrom": [10.5, 10.5, 30.0], "elements": "Si O Si O Si O Si Si O O O Si O Si O O O Si O O O O Si O Si O O O O Si O O O O O O Si Si Si Si Si O O O O O Si O O O O O O O O O Si O O O Si Si O O O Si O Si O O Si Si O O Hf Hf O O Hf O Hf O O O O Hf Hf O Hf O Hf O O Hf O O O O O Hf O Hf O O O O Hf O O O O Hf O O Hf O O Hf Hf O O Hf O Hf Hf O Hf O O O Hf O O O Hf O O O O O O Hf Hf O Nb O O O O O Lu O O O O O O Nb Lu Lu Nb O O Nb O O Lu O", "tags": "010100001111110111111101100110010010111010000111100000100001010011010010121221122121122112221112211121211111221211112211122212121221221222121222111111111111111111111111", "positions_angstrom": [[3.743, 9.258, 7.556], [2.24, 2.754, 9.628], [0.996, 9.025, 6.714], [3.638, 1.038, 10.887], [5.669, 6.847, 7.722], [3.729, 0.395, 7.769], [1.188, 6.043, 6.395], [9.689, 3.949, 6.163], [6.426, 1.081, 11.303], [4.572, 8.602, 14.336], [9.909, 3.235, 12.93], [7.733, 1.061, 10.314], [1.312, 7.396, 10.419], [0.819, 2.551, 13.409], [6.398, 7.084, 9.147], [7.872, 6.06, 13.62], [6.465, 2.872, 19.054], [6.906, 5.22, 12.612], [0.082, 4.444, 10.157], [4.311, 3.395, 11.367], [5.352, 5.41, 13.049], [1.136, 1.49, 12.121], [3.985, 4.706, 6.516], [8.066, 1.279, 13.293], [2.355, 0.452, 11.655], [5.349, 4.508, 5.59], [6.988, 3.467, 7.424], [8.616, 2.344, 10.904], [2.995, 10.42, 13.05], [10.188, 5.199, 8.829], [9.614, 4.097, 7.791], [8.664, 10.295, 10.671], [8.946, 6.193, 9.113], [3.477, 3.138, 6.754], [3.076, 5.542, 15.282], [4.702, 2.614, 8.836], [8.057, 5.923, 15.249], [8.498, 9.106, 11.791], [3.709, 2.474, 10.114], [4.295, 1.884, 7.452], [8.468, 2.666, 12.522], [2.595, 9.152, 6.406], [4.532, 5.652, 7.766], [8.241, 4.316, 5.458], [0.747, 9.041, 8.325], [2.066, 3.554, 13.284], [1.821, 6.862, 11.865], [8.292, 7.772, 10.962], [0.753, 6.624, 13.007], [8.18, 1.117, 6.42], [0.695, 7.567, 6.048], [9.844, 1.242, 8.429], [0.072, 10.287, 6.226], [0.232, 5.026, 5.577], [1.59, 9.958, 10.648], [2.716, 5.594, 5.991], [6.854, 4.629, 6.272], [5.634, 1.477, 6.639], [7.288, 1.22, 8.83], [7.26, 3.654, 12.842], [9.772, 1.103, 6.778], [6.733, 0.452, 12.773], [5.046, 8.304, 7.219], [3.22, 8.6, 8.949], [7.162, 5.502, 11.058], [7.701, 6.631, 10.016], [6.85, 6.189, 6.782], [1.716, 8.722, 9.579], [0.929, 5.877, 8.006], [10.278, 2.436, 5.979], [3.147, 8.899, 13.603], [7.044, 1.832, 7.334], [8.857, 1.254, 20.697], [2.802, 2.99, 22.37], [5.136, 1.4, 18.595], [1.553, 6.482, 23.956], [5.656, 4.737, 24.38], [5.538, 0.664, 13.825], [2.594, 10.168, 20.162], [0.407, 4.733, 24.383], [1.554, 2.985, 23.956], [9.345, 3.341, 18.59], [8.051, 2.984, 22.371], [6.529, 6.43, 15.782], [3.886, 3.057, 18.685], [9.465, 8.232, 22.852], [6.803, 2.985, 23.957], [6.834, 4.789, 20.511], [2.672, 2.857, 20.293], [0.409, 8.233, 24.377], [4.216, 8.237, 22.852], [5.33, 9.986, 22.567], [1.02, 6.796, 19.379], [5.336, 4.669, 19.164], [1.53, 4.503, 20.219], [0.408, 1.235, 24.379], [8.05, 6.488, 22.37], [6.617, 8.95, 17.38], [10.325, 9.307, 16.425], [5.349, 8.576, 18.861], [2.85, 4.738, 24.329], [7.763, 6.614, 20.233], [0.079, 6.481, 22.567], [3.099, 0.71, 15.842], [3.694, 8.182, 20.472], [3.861, 10.21, 18.572], [8.06, 9.896, 20.275], [9.24, 8.211, 20.755], [0.081, 2.985, 22.566], [2.8, 9.984, 22.369], [8.895, 9.494, 18.509], [9.466, 4.733, 22.853], [6.334, 0.026, 19.423], [4.082, 4.757, 20.748], [8.139, 3.094, 20.173], [4.045, 1.254, 20.704], [8.1, 1.238, 24.328], [1.552, 9.983, 23.954], [10.372, 8.14, 18.181], [1.514, 1.331, 20.054], [1.384, 9.334, 18.812], [9.466, 1.235, 22.853], [5.658, 1.235, 24.382], [6.802, 6.486, 23.955], [8.398, 9.943, 16.542], [2.85, 8.235, 24.327], [2.697, 6.33, 20.236], [2.85, 1.237, 24.322], [6.685, 8.311, 20.454], [8.097, 4.736, 24.325], [4.216, 4.736, 22.853], [9.307, 4.773, 20.752], [8.101, 8.236, 24.329], [8.05, 9.986, 22.371], [-0.074, 4.982, 19.04], [5.33, 2.985, 22.568], [2.801, 6.485, 22.37], [5.659, 8.238, 24.379], [9.135, 7.01, 15.741], [0.077, 9.984, 22.567], [2.017, 8.736, 14.736], [4.218, 1.235, 22.851], [6.804, 9.985, 23.958], [5.329, 6.487, 22.565], [5.818, 8.148, 15.698], [7.211, 9.19, 15.066], [2.805, 5.571, 11.729], [0.932, 4.521, 17.245], [9.074, 6.484, 18.653], [0.549, 2.092, 14.912], [10.489, 7.972, 14.369], [2.947, 7.97, 12.332], [8.386, 4.446, 15.751], [6.043, 6.535, 18.873], [4.257, 8.133, 17.032], [1.361, 7.332, 16.837], [5.58, 1.539, 16.695], [2.349, 5.759, 16.839], [2.412, 9.414, 16.732], [0.229, 2.402, 9.919], [3.731, 4.385, 12.794], [3.534, 5.761, 18.433], [9.646, 9.105, 12.889], [4.549, 1.565, 15.125], [7.054, 9.406, 12.521], [8.491, 1.298, 16.6], [9.69, 2.954, 16.311], [4.33, 3.23, 14.484]]}, "run_times": ["melt and quench of 2 cells with the learned potential PET-MAD, 64 runs (168 atoms): 2,389 to 7,216 s each on 4 vCPUs (AMD EPYC, Intel Xeon).", "r²SCAN relaxation, 128 runs (168 atoms): 129 to 948 s each on 16 vCPUs (AMD EPYC, Intel Xeon).", "HSE06 single point, 4 runs (168 atoms): 418 to 875 s each on 16 vCPUs (AMD EPYC, Intel Xeon)."]}